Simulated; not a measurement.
{"material": "A free film of polar orthorhombic (Pca2₁) HfO2 with (100) faces, 6 layers of cations thick, in a 1×2 cell, at its crystal's own lattice, bare, doped with 1 × (1 Al for Hf and 1 F for O) in the cell", "series": ["A free film of polar orthorhombic (Pca2₁) HfO2 with (100) faces, 6 layers of cations thick, in a 1×2 cell, at its crystal's own lattice, bare, doped with 1 × (a dopant's neutral group) in the cell. What changes is the dopant.", "A free film of HfO2, 6 layers of cations thick, with 4 in each, at its crystal's own lattice, doped with 1 × (1 Al for Hf and 1 F for O) in the cell. What changes is the phase and its face.", "A free film of a compound in the phase polar orthorhombic (Pca2₁) with (100) faces, 6 layers of cations thick, in a 1×2 cell, at its crystal's own lattice, bare, doped with 1 × (1 Al for the host's cation and 1 F for O) in the cell. What changes is the compound."], "method": "Plane-wave PAW DFT in VASP 6.6.1, with static nuclei and a 600 eV cutoff, on a neutral periodic film of Hf23AlO47F with 14 Å of vacuum and a dipole correction. It was cut from the crystal's r²SCAN+rVV10 structure (indexed on a cell of 5.225, 5.015 and 5.038 Å at 90.0°, 90.0° and 90.0°), with a face of 5.015 × 10.076 Å at 90.0°. Energies are on a 2×1 k-mesh that is shifted off Γ. Levels are on a 2×1 one with Γ, which can miss a band's edge, and so are HSE06's energies, as differences from r²SCAN+rVV10's. One-shot HSE06 is HSE06's energy and levels on r²SCAN+rVV10's orbitals, without self-consistency. There is no vibrational energy, substrate or electrode. The cell has 24 cation sites, 4 in each layer, so the dopants aren't dilute. At each depth the learned potential PET-MAD, with an electrostatic term of ours, searched their sites and surroundings, from the undoped film's r²SCAN+rVV10 structure. The dopants stay in the named layers of cations, or for an anion beside them, and anything that only balances their charge may lie about a layer further. The middle is only 2 layers under a face's, so it isn't the bulk. It is both central layers, which dopants may share, so the sign of the vacuum's step there can depend on which the search took. r²SCAN+rVV10 relaxed the lowest few, with every atom free and steps from PET-MAD, and the other functionals' values are single points on the lowest that keeps the phase, or failing that the lowest. For the solution energy the undoped film takes up 1 cation of corundum and 1 HF and gives off 1 cation of monoclinic HfO2 and 0.5 H2O, with molecules as free ones at 0 K. By our own mark, a doped film keeps its phase if the bonds of the half of its cations that lie furthest from the dopants are, as vectors, within 0.16 Å of the undoped film's on average.", "known_errors": ["r²SCAN+rVV10's segregation energies, against 4 estimated from annealed surfaces (Y in ZrO2 and Al2O3, Ca in MgO and Mg in Al2O3): 143% off on average (our mark is 50%), and 3 are too large in size; 4 of 4 have the right sign. This missed our marks. Their trends across dopants, and the solution energies, are unchecked.", "The crystals' ionisation energies in HSE06, one-shot or self-consistent, against 9 from photoemission on oxides and GaN: 7% off on average (our mark is 10%), and 3 are too large in size; the changes between them are 71% off (mark 50%), and 24 of 27 go the right way. This missed our marks.", "A search with twice the effort, from another seed, found a lower form, by over 0.05 eV a cell, in 3 of 35 of the dopants' depths that keep their phase. The largest gain was 1.05 eV a cell, or 70% of their mean solution energy.", "In PBEsol, Quantum ESPRESSO's energies for each area differ from VASP's by 1.1% on average, in 82 of our bare films.", "On average over the 348 of our bare HfO2 films that had both, one-shot HSE06 differs from self-consistent HSE06 by 0.3% in the energy for each area, +0.05 eV (+0.6%) in the ionisation energy and +0.13 eV (+2.5%) in the gap.", "Another code, our DFT code, with its own PAW files, puts the polar, antipolar and tetragonal crystals' r²SCAN+rVV10 energies over the monoclinic's within 2.1 meV per cation of VASP's, and within 3.5%.", "A dopant's own empty level may be further off. One-shot gaps are wider than self-consistent ones by 10% in TiO2, 32% in CeO2, and within 5% of them in our other compounds that had both.", "A doped film often has several nearly tied forms, and which is lowest can change the vacuum's step by 1 eV, or as much as its whole size."], "doubts": ["Some of these results are doubtful; see the notes after them."], "thickness_at_the_crystal's_density_nm": 1.57, "segregation_energy_eV_per_Al": {"about": "The film's energy with the dopants there, over that with them in its middle.", "in the top layer": {"r²SCAN+rVV10": -1.513, "r²SCAN": -1.419, "PBEsol": -1.407, "LDA": -1.402, "one-shot HSE06": -1.434, "methods_agree_on_the_sign": "yes"}, "in the second layer": {"r²SCAN+rVV10": -0.523, "r²SCAN": -0.472, "PBEsol": -0.569, "LDA": -0.597, "one-shot HSE06": -0.486, "methods_agree_on_the_sign": "yes"}}, "about_the_edges": "Against the vacuum beside each face. The film's own edges are its last filled and first empty levels, wherever in the film they lie.", "the_undoped_film's_own_edges_eV": {"r²SCAN+rVV10": {"top": {"ionisation_energy": 7.66, "electron_affinity": 3.38}, "bottom": {"ionisation_energy": 7.66, "electron_affinity": 3.38}, "gap": 4.29}, "one-shot HSE06": {"top": {"ionisation_energy": 8.44, "electron_affinity": 2.91}, "bottom": {"ionisation_energy": 8.43, "electron_affinity": 2.9}, "gap": 5.53}}, "about_the_sites": "Coordinations are Hoppe's effective ones, with their weighted bond lengths, and charges are Bader's.", "with_the_dopants": {"in the top layer": {"search": "PET-MAD relaxed 574 starts, of which 6 left the phase, and r²SCAN+rVV10 relaxed 3. Of PET-MAD's starts, 2 came from the forms that like dopants or hosts take. The others ended +0.13 and +0.28 eV from this one.", "r²SCAN+rVV10_change_in_the_bonds_far_from_them_A": 0.02, "that_change_in_each_layer_from_the_top_A": [0.35, 0.17, 0.06, 0.03, 0.02, 0.01], "solution_energy_eV_per_Al": {"r²SCAN+rVV10": -1.64, "r²SCAN": -1.636, "PBEsol": -1.494, "LDA": -1.56, "one-shot HSE06": -1.615, "methods_agree_on_the_sign": "yes"}, "change_from_the_undoped_film_in_the_top's_vacuum_over_the_bottom's_eV": {"r²SCAN+rVV10": 0.76, "r²SCAN": 0.77, "PBEsol": 0.7, "LDA": 0.69}, "the_film's_own_edges_eV": {"r²SCAN+rVV10": {"top": {"ionisation_energy": 8.44, "electron_affinity": 4.14}, "bottom": {"ionisation_energy": 7.67, "electron_affinity": 3.37}, "gap": 4.3}, "one-shot HSE06": {"top": {"ionisation_energy": 9.22, "electron_affinity": 3.66}, "bottom": {"ionisation_energy": 8.45, "electron_affinity": 2.89}, "gap": 5.55}}, "r²SCAN+rVV10_sites": [{"what": "Al", "depth_under_the_top_layer_A": 0.21, "coordination": 3.9, "bond_A": 1.775, "bader_charge_e": 2.48}, {"what": "F", "depth_under_the_top_layer_A": -1.28, "distances_to_those_before_A": [3.38], "as": "1 F on 1 cation at 1.92 Å, -0.71 e"}]}, "in the second layer": {"search": "PET-MAD relaxed 693 starts, of which 146 left the phase, and r²SCAN+rVV10 relaxed 6. Of PET-MAD's starts, 4 came from the forms that like dopants or hosts take. The others ended +0.03, +0.07 (out of the phase), +0.32, +0.36 and +0.43 eV from this one.", "r²SCAN+rVV10_change_in_the_bonds_far_from_them_A": 0.02, "that_change_in_each_layer_from_the_top_A": [0.6, 0.31, 0.08, 0.03, 0.02, 0.01], "solution_energy_eV_per_Al": {"r²SCAN+rVV10": -0.65, "r²SCAN": -0.689, "PBEsol": -0.656, "LDA": -0.754, "one-shot HSE06": -0.666, "methods_agree_on_the_sign": "yes"}, "change_from_the_undoped_film_in_the_top's_vacuum_over_the_bottom's_eV": {"r²SCAN+rVV10": 0.4, "r²SCAN": 0.41, "PBEsol": 0.35, "LDA": 0.35}, "the_film's_own_edges_eV": {"r²SCAN+rVV10": {"top": {"ionisation_energy": 8.08, "electron_affinity": 3.78}, "bottom": {"ionisation_energy": 7.67, "electron_affinity": 3.37}, "gap": 4.3}, "one-shot HSE06": {"top": {"ionisation_energy": 8.86, "electron_affinity": 3.31}, "bottom": {"ionisation_energy": 8.45, "electron_affinity": 2.89}, "gap": 5.55}}, "r²SCAN+rVV10_sites": [{"what": "Al", "depth_under_the_top_layer_A": 3.05, "coordination": 5.9, "bond_A": 1.901, "bader_charge_e": 2.53}, {"what": "F", "depth_under_the_top_layer_A": 1.89, "distances_to_those_before_A": [1.85], "as": "1 F on 2 cations at 2.06 Å, -0.86 e"}]}, "in the middle": {"search": "PET-MAD relaxed 623 starts, of which 438 left the phase, and r²SCAN+rVV10 relaxed 6. Of PET-MAD's starts, 3 came from the forms that like dopants or hosts take. The others ended -0.39 (out of the phase), +0.00, +0.05, +0.36 and +0.45 eV from this one.", "r²SCAN+rVV10_change_in_the_bonds_far_from_them_A": 0.14, "that_change_in_each_layer_from_the_top_A": [0.03, 0.07, 0.16, 0.55, 0.41, 0.41], "solution_energy_eV_per_Al": {"r²SCAN+rVV10": -0.126, "r²SCAN": -0.217, "PBEsol": -0.087, "LDA": -0.158, "one-shot HSE06": -0.18, "methods_agree_on_the_sign": "yes"}, "change_from_the_undoped_film_in_the_top's_vacuum_over_the_bottom's_eV": {"r²SCAN+rVV10": 0.16, "r²SCAN": 0.16, "PBEsol": 0.15, "LDA": 0.15}, "the_film's_own_edges_eV": {"r²SCAN+rVV10": {"top": {"ionisation_energy": 7.68, "electron_affinity": 3.43}, "bottom": {"ionisation_energy": 7.51, "electron_affinity": 3.27}, "gap": 4.25}, "one-shot HSE06": {"top": {"ionisation_energy": 8.45, "electron_affinity": 2.97}, "bottom": {"ionisation_energy": 8.29, "electron_affinity": 2.81}, "gap": 5.48}}, "r²SCAN+rVV10_sites": [{"what": "Al", "depth_under_the_top_layer_A": 7.67, "coordination": 4.7, "bond_A": 1.841, "bader_charge_e": 2.51}, {"what": "F", "depth_under_the_top_layer_A": 8.59, "distances_to_those_before_A": [1.96], "as": "1 F on 3 cations at 2.18 Å, -0.85 e"}]}}, "r²SCAN+rVV10_structure_with_the_dopants_in_the_top_layer": {"cell_A": [[5.015, 0.0, 0.0], [0.0, 10.076, 0.0], [0.0, 0.0, 29.4]], "fractional_positions": {"F": "0.8865 0.7973 0.7614", "O": "0.4346 0.0188 0.7563; 0.0078 0.2804 0.7539; 0.5003 0.5005 0.7510; 0.9143 0.0431 0.6993; 0.9953 0.5507 0.6967; 0.4267 0.7505 0.6901; 0.4986 0.2601 0.6853; 0.4447 0.0071 0.6680; 0.5115 0.5065 0.6646; 0.9881 0.2810 0.6607; 0.9132 0.8089 0.6602; 0.0736 0.5404 0.6071; 0.0509 0.0414 0.6062; 0.5184 0.7443 0.5943; 0.5478 0.2445 0.5926; 0.5241 0.9932 0.5821; 0.5411 0.4938 0.5791; 0.0394 0.7827 0.5715; 0.0733 0.2956 0.5683; 0.9377 0.0429 0.5181; 0.9454 0.5418 0.5171; 0.4659 0.7455 0.5038; 0.4694 0.2440 0.5027; 0.4661 0.9945 0.4929; 0.4735 0.4945 0.4916; 0.9402 0.7940 0.4795; 0.9441 0.2910 0.4780; 0.0639 0.0419 0.4283; 0.0641 0.5416 0.4280; 0.5356 0.7438 0.4147; 0.5390 0.2435 0.4140; 0.5336 0.9928 0.4021; 0.5341 0.4929 0.4013; 0.0606 0.7892 0.3899; 0.0646 0.2902 0.3890; 0.9534 0.0332 0.3376; 0.9550 0.5329 0.3372; 0.4790 0.7422 0.3270; 0.4790 0.2419 0.3266; 0.4827 0.9906 0.3083; 0.4844 0.4904 0.3077; 0.9602 0.7755 0.3006; 0.9597 0.2755 0.3000; 0.0083 0.0048 0.2451; 0.0093 0.5054 0.2449; 0.4982 0.7386 0.2389; 0.4972 0.2377 0.2386", "Hf": "0.2246 0.1479 0.7214; 0.6632 0.8972 0.7207; 0.7678 0.3949 0.7185; 0.7397 0.1226 0.6390; 0.7721 0.6366 0.6357; 0.2507 0.8712 0.6286; 0.2880 0.3719 0.6260; 0.2656 0.1196 0.5482; 0.2713 0.6175 0.5479; 0.7312 0.8706 0.5382; 0.7435 0.3682 0.5364; 0.7369 0.1183 0.4587; 0.7417 0.6201 0.4587; 0.2669 0.8684 0.4481; 0.2711 0.3682 0.4475; 0.2641 0.6195 0.3688; 0.2646 0.1196 0.3688; 0.7404 0.8679 0.3585; 0.7414 0.3676 0.3581; 0.7459 0.6218 0.2764; 0.7444 0.1218 0.2764; 0.2608 0.8652 0.2706; 0.2612 0.3652 0.2703", "Al": "0.3261 0.5910 0.7106"}}, "notes_on_the_results": {"doubts": ["With the host's own atoms put back, the film with the dopants in the second layer relaxes in PET-MAD to 0.42 eV over the undoped film, so its values probably include a lasting rearrangement of the host.", "The film with the dopants in the middle is only metastable. Another, in which the bonds far from them change by 0.40 Å, lies 0.39 eV a cell lower in r²SCAN+rVV10. No barrier towards the lower film was calculated, so this one may only rest on a shoulder on the way there.", "With the dopants in the middle, the bonds of a face's layer change by 0.41 Å, though the film passes our mark, so the values that count from it include that rearrangement.", "The undoped film may have such a lower form too, whether or not its own record has found one, so this doesn't show that the dopants cause it."]}, "run_times": ["a crystal's r²SCAN+rVV10 relaxation in VASP, with steps from PET-MAD, 2 runs (10 to 12 atoms): 385 to 430 s each on 8 vCPUs (AMD EPYC).", "a search of the faces with the learned potential PET-MAD, 4 runs (36 to 72 atoms): 100 to 260 s each on 16 vCPUs (AMD EPYC, Intel Xeon).", "a film's r²SCAN+rVV10 relaxation in VASP, with steps from PET-MAD, 19 runs (36 to 72 atoms): 788 to 3,071 s each on 16 vCPUs (AMD EPYC, Intel Xeon).", "a search of the dopants' sites with the learned potential PET-MAD, 12 runs (72 atoms): 235 to 1,272 s each on 32 vCPUs (AMD EPYC, Intel Xeon).", "a search of the dopants' sites with the learned potential PET-MAD, 4 runs (72 atoms): 24 to 195 s each on 8 vCPUs (AMD EPYC, Intel Xeon).", "a film's single points in VASP, in r²SCAN+rVV10, r²SCAN, PBEsol and the LDA, with Bader's charges by critic2, 4 runs (72 atoms): 1,246 to 1,942 s each on 16 vCPUs (AMD EPYC).", "a film's one-shot HSE06 single point in VASP, after one in r²SCAN+rVV10, 4 runs (72 atoms): 517 to 982 s each on 16 vCPUs (AMD EPYC).", "a crystal's single points in VASP, in r²SCAN+rVV10, r²SCAN, PBEsol and the LDA, with Bader's charges by critic2, 2 runs (10 to 24 atoms): 283 to 468 s each on 8 vCPUs (AMD EPYC).", "a crystal's one-shot HSE06 single point in VASP, after one in r²SCAN+rVV10, 3 runs (10 to 24 atoms): 135 to 284 s each on 8 vCPUs (AMD EPYC).", "a crystal's r²SCAN+rVV10 relaxation in VASP, with steps from PET-MAD (12 atoms): 473 s on 16 vCPUs (AMD EPYC).", "a crystal's single points in VASP, in r²SCAN+rVV10, r²SCAN, PBEsol and the LDA, with Bader's charges by critic2 (12 atoms): 176 s on 16 vCPUs (AMD EPYC).", "a molecule's r²SCAN+rVV10 relaxation in VASP, and its single points in the other functionals, 2 runs (2 to 3 atoms): 457 to 496 s each on 16 vCPUs (AMD EPYC)."]}